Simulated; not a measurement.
{"subject": "Diffusion of one N adatom on Au(100)", "series": ["Adatoms on Au(100), in which the adatom changes", "N adatoms on metals' fcc (100) faces, in which the substrate's metal changes"], "substrate": "The cell has Au₈₀ and one adatom, in 11.60 × 11.60 Å at 90°, and is 23.7 Å high. It was cut from the fcc crystal (a = 4.101 Å in r²SCAN+rVV10), with close-packed rows along x, and its lowest 32 atoms are held. The clean slab was relaxed in each semilocal method, also from one random shake, which found nothing lower by over 0.02 eV. No other reconstruction was tried, whatever the real face does.", "method": {"r²SCAN+rVV10": "Plane-wave PAW in the DFT code, with a cutoff of 510 eV (the middle of a smooth one), 3 × 3 k-points centred on Γ, Gaussian smearing of 0.15 eV extrapolated to zero, and a dipole correction. Spin is collinear, with a free moment. Each site and saddle is converged to 0.03 eV/Å on DFT's own forces, and each saddle's DFT curvature along its path is negative or nearly zero, unless a doubt says otherwise. Forces had an SCF tolerance of 1e-6 eV an atom, which is looser than the default. Each energy had the default, and the program's search for lower electronic states.", "PBEsol": "Converged in the same way at its own lattice constant (-0.4%), with a cutoff of 510 eV. Its points began at r²SCAN+rVV10's, and it had no search of its own for other sites or paths.", "RPBE": "Converged in the same way at its own lattice constant (+2.4%), with a cutoff of 510 eV. Its points began at r²SCAN+rVV10's, and it had no search of its own for other sites or paths.", "search": "The learned potential PET-MAD-S v1.6.0, corrected to this case's 20 r²SCAN+rVV10 points, proposed the structures. From 5 unlike places it found 3 sites and traced 4 paths between sites. Exchange with the surface's atoms isn't covered. Every energy here is DFT's, but which sites a saddle joins, and the stability of each point in other directions, rest on that corrected potential.", "left_out": "The energies have no zero-point or thermal part, and no spin–orbit coupling. The cell is neutral, and the surface has no defects but those named."}, "known_errors": ["Against 87 measured barriers on flat faces, mostly of metals, r²SCAN+rVV10's median error is 26% (0.08 eV), more often too high than too low, which misses our mark of 20%. Between cases that share an adatom or a substrate and differ by over 0.1 eV, it has the right order in 169 of 186 pairs, with a mean error of 47% of the mean difference. The measurements have errors too, and those of different laboratories sometimes differ severalfold. On the 67 that all three have, the median errors are 25% in r²SCAN+rVV10, 26% in PBEsol and 19% in RPBE.", "Against 26 measured adsorption energies of metal atoms, nearly all on metals, r²SCAN+rVV10's median error is 26% (0.53 eV; always guessing the measured median gives 15%), and it binds too strongly in 21. That misses our mark of 10%.", "A harder search from other starts, begun on another potential, was made for 24 random cases of this sort. It changed none of 31 barriers by over 0.03 eV, and 2 more had a value in only one of the searches. Rearranged structures are only met by chance, and it met one over 0.1 eV below the usual search's lowest in 1 of those cases. In one its lowest site was 1.6 eV (20%) higher.", "In 15 random cases on flat metals, two more layers with a finer k-mesh and more vacuum changed barriers by a mean of 0.01 eV (2% of their mean size) and at most 0.03 eV, and adsorption energies by a mean of 0.04 eV (1% or less of their mean size) and at most 0.14 eV. In 1 case the larger cell gave no barrier. In one more the two cells' lowest sites were unlike structures, 2.8 eV apart.", "In 11 random cases on flat metals, a wider cell changed barriers by a mean of 0.01 eV (3% of their mean size) and at most 0.07 eV, and adsorption energies by a mean of 0.04 eV (1% of their mean size) and at most 0.11 eV. In one more the two cells' lowest sites were unlike structures, 1.1 eV apart."], "meanings": "An adsorption energy is from the clean slab and the free atom, and is negative where the atom binds. A barrier for hopping is the highest saddle on the lowest route that was found from the adatom's lowest site to a copy of it, less that site's energy. A structure counts as rearranged, and not as a site, if an atom of the slab has left its place, or if the adatom lies over 2 Å below where it would touch the slab from above (by covalent radii).", "energies_eV": {"barrier for hopping, in the easiest direction": {"r²SCAN+rVV10": 0.209, "PBEsol": 0.307, "RPBE": 0.272}, "adsorption energy": {"r²SCAN+rVV10": -2.017, "PBEsol": -2.887, "RPBE": -2.031}}, "agreement_between_methods": ["The barrier for hopping spans 0.098 eV among these 3 methods, or 37% of their mean size.", "The adsorption energy spans 0.870 eV among these 3 methods, or 38% of their mean size.", "They agree on the sign of each energy that more than one of them gives."], "rates_per_second": {"about": "At 25, 100, 250 and 400 °C, for crossing one copy of that saddle from the site that its barrier counts from, by transition-state theory with no tunnelling or recrossing. Every method takes r²SCAN+rVV10's prefactors, which treat the adatom alone, on a held slab, as a quantum harmonic oscillator. The prefactors haven't been checked against measurements, and an error of 0.1 eV in a barrier changes a rate 49-fold at 25 °C and 5.6-fold at 400 °C.", "hopping, in the easiest direction": {"prefactor": "9.4e12, 9.2e12, 9.0e12, 8.9e12 (from vibrations of 9.8, 11.6 and 13.0 THz at the site, and 12.4 and 13.6 THz across the saddle)", "r²SCAN+rVV10": "2.8e9, 1.4e10, 8.7e10, 2.4e11", "PBEsol": "6.1e7, 6.6e8, 9.9e9, 4.5e10", "RPBE": "2.4e8, 1.9e9, 2.2e10, 8.2e10", "fastest_over_slowest": "45, 21, 8.8, 5.4"}}, "routes_in_r²SCAN+rVV10": {"barrier for hopping, in the easiest direction": "Routes of this height span the whole plane. On the corrected potential one of them has 3 moves, of 1.2, 1.2 and 0.8 Å, and advances by (0.0, 2.9) Å."}, "sites_and_saddles_in_r²SCAN+rVV10": {"lowest site": {"place": "0.6 Å from a fourfold hollow", "nearest_neighbours_A": "1 Au at 2.02, 2 Au at 2.09", "height_over_the_clean_slab's_outermost_atom_A": 0.92, "most_displaced_atom_of_the_slab": "Au, by 0.42 Å", "adatom's_Bader_charge_e": -0.69, "adatom's_Hirshfeld_moment_muB": 0.0, "change_in_the_work_function_eV": 0.15, "atoms_around_the_adatom_A": "N 0.00 0.00 0.00; Au 1.32 -1.32 -0.79; Au -1.77 -0.76 -0.82; Au 0.75 1.77 -0.82; Au -2.08 2.08 -0.89; Au -0.42 0.42 -3.09; Au -0.35 -2.45 -2.88; Au 2.45 0.35 -2.88"}, "saddle of the hop": {"energy_over_the_lowest_site_eV": 0.209, "place": "0.7 Å from a bridge", "nearest_neighbours_A": "2 Au at 2.01", "height_over_the_clean_slab's_outermost_atom_A": 1.09, "most_displaced_atom_of_the_slab": "Au, by 0.20 Å", "adatom's_Bader_charge_e": -0.59, "adatom's_Hirshfeld_moment_muB": 0.78, "cell's_moment_muB": 1.04, "change_in_the_work_function_eV": 0.16, "adatom's_rough_share_of_the_motion_along_the_path": 0.94, "atoms_around_the_adatom_A": "N 0.00 0.00 0.00; Au 1.57 0.79 -0.97; Au -1.59 0.76 -0.97; Au 1.43 -2.22 -1.10; Au -1.48 -2.24 -1.11; Au -0.02 -0.74 -3.15; Au -0.01 2.13 -3.07; Au -1.47 3.67 -1.10; Au 1.44 3.68 -1.09"}, "other site 1": {"energy_over_the_lowest_site_eV": 0.135, "place": "a bridge", "nearest_neighbours_A": "2 Au at 1.99", "height_over_the_clean_slab's_outermost_atom_A": 1.33, "most_displaced_atom_of_the_slab": "Au, by 0.22 Å", "adatom's_Bader_charge_e": -0.53, "adatom's_Hirshfeld_moment_muB": 0.97, "cell's_moment_muB": 1.25, "change_in_the_work_function_eV": 0.2, "atoms_around_the_adatom_A": "N 0.00 0.00 0.00; Au 0.00 -1.61 -1.17; Au -0.01 1.61 -1.17; Au 2.95 1.46 -1.34; Au 2.95 -1.46 -1.34; Au -2.96 1.46 -1.34; Au -2.96 -1.46 -1.34; Au 1.42 0.00 -3.31; Au -1.43 0.00 -3.31"}}, "clean_surface": {"work_function_eV": {"r²SCAN+rVV10": 5.12, "PBEsol": 5.16, "RPBE": 4.89}, "top_layer's_d_band_centre_from_the_Fermi_level_eV": {"r²SCAN+rVV10": {"Au": -3.55}}}, "free_atom": {"moment_muB": {"r²SCAN+rVV10": 3.0, "PBEsol": 3.0, "RPBE": 3.0}}, "run_times": ["r²SCAN+rVV10 relaxation of a bulk metal in the DFT code (1 atoms): 8 s on 8 vCPUs (AMD EPYC).", "r²SCAN+rVV10 relaxation of a clean slab (80 atoms): 464 s on 16 vCPUs (AMD EPYC).", "search for sites and paths on the learned potential PET-MAD-S v1.6.0 (81 atoms): 124 s on 8 vCPUs (Intel Xeon).", "r²SCAN+rVV10 single points that steer the search in the DFT code (81 atoms): 19 s on one H100.", "search for sites and paths on the learned potential PET-MAD-S v1.6.0, corrected to the DFT points so far, 5 runs (81 atoms): 117 to 423 s each on 8 vCPUs (AMD EPYC, Intel Xeon).", "r²SCAN+rVV10 points that settle a minimum, and its search for lower states, in the DFT code, 2 runs (81 atoms): 45 to 57 s each on one H100.", "r²SCAN+rVV10 points that settle a saddle, and its search for lower states, in the DFT code, 3 runs (81 atoms): 77 to 124 s each on one H100.", "r²SCAN+rVV10 single point of a clean slab, with the search for lower states, in the DFT code (80 atoms): 1,229 s on 16 vCPUs (AMD EPYC 9755).", "r²SCAN+rVV10 states of a free atom in the DFT code (1 atoms): 41 s on 8 vCPUs (AMD EPYC).", "r²SCAN+rVV10 single points for the adatom's vibrations in the DFT code, 2 runs (81 atoms): 39 to 66 s each on one H100.", "PBEsol relaxation of a bulk metal in the DFT code (1 atoms): 7 s on 8 vCPUs (AMD EPYC).", "PBEsol relaxation of a clean slab, 2 runs (80 atoms): 29 to 380 s each on 16 vCPUs (AMD EPYC, Intel Xeon).", "PBEsol single point of a clean slab, with the search for lower states, in the DFT code (80 atoms): 24 s on one H100.", "PBEsol states of a free atom in the DFT code (1 atoms): 15 s on 8 vCPUs (AMD EPYC).", "PBEsol points that settle a minimum, and its search for lower states, in the DFT code, 2 runs (81 atoms): 55 to 64 s each on one H100.", "PBEsol points that settle a saddle, and its search for lower states, in the DFT code (81 atoms): 71 s on one H100.", "RPBE relaxation of a bulk metal in the DFT code (1 atoms): 7 s on 8 vCPUs (AMD EPYC).", "RPBE relaxation of a clean slab, 2 runs (80 atoms): 28 to 1,158 s each on 16 vCPUs (AMD EPYC, Intel Xeon).", "RPBE single point of a clean slab, with the search for lower states, in the DFT code (80 atoms): 29 s on one H100.", "RPBE states of a free atom in the DFT code (1 atoms): 16 s on 8 vCPUs (AMD EPYC).", "RPBE points that settle a minimum, and its search for lower states, in the DFT code, 2 runs (81 atoms): 44 to 49 s each on one H100.", "RPBE points that settle a saddle, and its search for lower states, in the DFT code (81 atoms): 57 s on one H100."]}